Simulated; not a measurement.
{"formula": "AcPdRuO6", "space_group": "P-31c", "property": "band gap", "method": {"name": "HSE06, without phonons or spin–orbit coupling", "program": "dft", "known_error": "In our one test on a magnet of a 4d or 5d metal HSE06's gap was about 2 eV wider than the measured one, and in 44 magnetic insulators of 3d metals it missed by 0.7 eV on average."}, "notes": ["HSE06's band edges were sought on its k-mesh, at points where the ground state's bands lie at or near their edges, and where its own levels pointed to a narrower gap. So a place that symmetry doesn't fix is usually taken from those bands, and is only rough.", "Excitations within a partly filled d shell can absorb light far below this gap.", "Spin–orbit coupling, which is left out, may change this gap.", "Coordinates of k are in the reciprocal axes of the conventional cell.", "The remaining notes are on the crystal's structure and ground state.", "The magnetic orders were compared without spin–orbit coupling, which is strong on Ru, and can change which is lowest.", "r²SCAN can choose the wrong magnetic order, or give one to a crystal that really has none."], "values": {"band_gap_eV": 2.51, "gap_type": "direct", "valence_top_at": "near k = (0.33, 0.33, 0.35)", "conduction_bottom_at": "near k = (0.33, 0.33, 0.35)", "least_direct_gap_eV": 2.51, "band_gap_with_spin_orbit_eV": null}, "structure": {"cell": {"a": 5.214, "c": 10.753}, "sites": [["Pd", "2c", "1/3", "2/3", 0.25], ["Ac", "2b", 0, 0, 0], ["Ru", "2d", "2/3", "1/3", 0.25], ["O", "12i", 0.0068, 0.3745, 0.6488]], "relaxed_in": "r²SCAN", "starting_structure": "a calculated one from the Alexandria database"}, "ground_state": {"method": "r²SCAN", "program": "dft", "energy_above_hull_meV_per_atom": 0, "band_gap_eV": 1.19, "band_gap_with_spin_orbit_eV": 1.2, "magnetic_order": "antiferromagnetic"}, "notes_on_the_results": {"notes": ["The conduction bands are as low at a point near k = (0.34, 0.32, 0.15), to within 0.01 eV.", "HSE06 with spin–orbit coupling isn't set up here for magnets. The change that the coupling makes in r²SCAN would leave a gap of 2.52 eV, but what it does to this partly filled shell there needn't hold in HSE06."]}, "run_times": {"this_property": ["HSE06 single point with band energies (18 atoms, 32 k-points, bands at 2 k-points, spin-polarised): 70 s on 32 vCPUs (AMD EPYC)."]}}